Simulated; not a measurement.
{"formula": "Ag2B2SeS3", "space_group": "C2", "property": "point defect", "of": {"defect": "Se on B's site"}, "method": {"name": "HSE06 supercell at one k-point, with the atoms held where r²SCAN left them after a search in PBEsol, and corrected for its size", "program": "VASP 6.6.1, with our DFT code for the band gap and the permittivities, and pydefect 0.10.1 for the correction"}, "notes": ["Charges from +3 to −3 were calculated, in a supercell of 48 atoms whose images lie 9.8 Å apart. There, at one mean-value k-point, away from Γ, VASP relaxed 27 defect structures with PBEsol, and then, with r²SCAN, the best at each charge that the defect held. A relaxation stops, often at its first step in the second functional, once it is predicted to gain under 4 meV more in the first or 8 meV in the second, and that gain is counted. One that runs out of steps may have up to 50 meV left. The size correction (after Kumagai and Oba) uses a static permittivity of 9.3 to 10.5 by axis.", "VASP then ran HSE06 on six of the defect's structures and on the perfect cell, with the atoms held. Those are the states that were stable in r²SCAN or might become so, and the hybrid hasn't tested any other charge. The valence-band top is the perfect cell's highest level, moved by r²SCAN's step from its k-point to the true top, and the gap of 2.7 eV is HSE06's by our DFT code.", "Only the nearest neighbours are listed, so longer bonds may be left out.", "The remaining notes are on the crystal's structure and ground state.", "r²SCAN puts Cu's and Ag's filled d levels too high, so such a compound's gap is typically 0.6 to 1.1 eV too narrow, and can close."], "caution": "Some of these results are doubtful; see the notes after them.", "structure": {"cell": {"a": 10.075, "b": 5.472, "c": 5.699, "beta": 121.21}, "sites": [["Ag", "4c", 0.1391, 0, 0.8991], ["B", "4c", 0.1289, 0.463, 0.3893], ["Se", "2a", 0, 0.6348, 0], ["S", "2b", 0, 0.296, 0.5], ["S", "4c", 0.2593, 0.2235, 0.3529]], "relaxed_in": "r²SCAN", "starting_structure": "a guess, made by putting other elements into a known structure and scaling its cell"}, "values": {"host_band_gap_eV": 2.75, "stable_charges": [1, 0, -1, -3], "further_charges_may_be_stable": true, "transition_levels": [{"charges": "+1/0", "above_valence_band_eV": 0.53, "below_conduction_band_eV": 2.21}, {"charges": "0/-1", "above_valence_band_eV": 0.63, "below_conduction_band_eV": 2.12}, {"charges": "-1/-3", "above_valence_band_eV": 2.1, "below_conduction_band_eV": 0.64}]}, "ground_state": {"method": "r²SCAN", "program": "our DFT code", "energy_above_hull_meV_per_atom": 83, "magnetic_order": "none"}, "notes_on_the_results": {"notes": ["As the Fermi level rises through the gap, the defect's charge goes from +1 to 0, then −1, then −3. (+1/0) lies 0.53 eV above the valence-band top and 2.21 eV below the conduction-band bottom. (0/−1) lies 0.63 eV above the valence-band top and 2.12 eV below the conduction-band bottom. (−1/−3) lies 2.10 eV above the valence-band top and 0.64 eV below the conduction-band bottom. It takes more than one electron at once, but there the charge −2 lies 0.01 eV higher, so near that a negative U isn't shown.", "Counting from the valence-band top, the study from r²SCAN's energies, in the same gap, has (+1/0) at 0.65 eV; (0/−1) at 0.81 eV; (−1/−2) at 2.00 eV; (−2/−3) at 2.08 eV.", "At a charge of +1, it has 3 S at 2.41 to 2.54 Å, 1 Se at 2.47 Å and 1 Ag at 2.87 Å, where B had 3 S at 1.94 Å and 1 Se at 2.12 Å, and lies 0.7 Å off the site. At a charge of 0, with one unpaired electron and 58% of the atoms' spin on one Se and two S, it has 3 S at 2.41 to 2.92 Å, 1 Se at 2.45 Å and 1 Ag at 2.79 Å, where B had 3 S at 1.94 Å and 1 Se at 2.12 Å, and lies 0.9 Å off the site. At a charge of −1, it has 3 S at 2.25 to 2.46 Å, where B had 3 S at 1.94 Å and 1 Se at 2.12 Å (of which 1 Se is now 3.18 Å away), and lies 1.1 Å off the site, and one S atom has moved 1.2 Å away from the defect's site. At a charge of −3, it has 2 S at 2.22 to 2.65 Å and 1 Ag at 2.61 Å, where B had 3 S at 1.94 Å and 1 Se at 2.12 Å (of which 1 Se is now 3.14 Å away and 1 S is now 3.23 Å away), and lies 1.5 Å off the site, and one S atom has moved 1.4 Å away from the defect's site.", "At a charge of −1 and −3 at least one starting structure didn't settle, or rearranged the whole cell, and is left out.", "The charge 0 is stable by only 0.05 eV, which is within this method's error, so it may not be stable at all. HSE06 often makes so wide a gap too narrow, by a few tenths of an eV or, in the widest, by over 2 eV, so levels may lie further from one edge or both than is given, and one just inside the true gap may be missed."], "on_the_method": {"known_error": "This sort of defect wasn't checked systematically, but donors' levels deeper than 0.1 eV were 0.3 eV from measured ones on average, and anion vacancies' 0.5 eV."}}, "run_times": {"this_property": ["Our DFT code, r²SCAN single point (8 atoms, 72 k-points): 8 s on 4 vCPUs (Intel Xeon).", "Our DFT code, HSE06 single point with band energies (8 atoms, 75 k-points, bands at 6 k-points): 50 s on 16 vCPUs (Intel Xeon).", "Our DFT code, r²SCAN single point with band energies (8 atoms, 135 k-points, bands at 4 k-points): 12 s on 4 vCPUs (Intel Xeon).", "Our DFT code, r²SCAN DFPT Γ-point phonons, permittivity and Born charges with their ground state (8 atoms, 120 k-points, further k-points of its own for the field's response): 37 s on 16 vCPUs (AMD EPYC).", "pydefect, finite-size charge corrections, 40 runs: 2 to 3 s each on 4 vCPUs, summing to 84 s.", "Its runs, timed or not, include those on the perfect crystal, and the semilocal search for the defect's structures."]}}